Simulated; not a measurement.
{"formula": "NpAm6O12", "space_group": "R-3", "property": "phonon spectrum", "method": {"name": "harmonic phonons by finite displacements in r²SCAN", "program": "The DFT code for the forces and phonopy 4.13 for the interpolation, with our own scripts for the force constants and sums", "known_error": "In our tests of r²SCAN on magnetic insulators, mostly with a U, the highest optical frequency at Γ, without any longitudinal shift, was typically 1% from the measured one and at worst 35% (17 crystals), and the entropy, which lacks the spins' part, up to 22% too low (4)."}, "notes": ["The force constants are from frozen waves at 4 distinct wavevectors, on a superlattice that is at least 13 Å across.", "The sums over the modes are given whether or not the crystal survives to each temperature, and leave out anharmonicity, thermal expansion and the spins' part.", "An instability between the calculated wavevectors could be missed, as could a weak one to a uniform strain.", "The Debye temperature is that of a Debye spectrum with the same mean frequency, and can lie far from the usual one, which rests on the sound waves.", "The dispersion's lines are in the reciprocal axes of the conventional cell, and run from Γ up to the wave that doubles the primitive cell. A point with * is interpolated, which is least sure for the lowest branches, and can make a real mode imaginary. Without the LO–TO splitting, its longitudinal modes may be too low at ζ = 0, and any interpolated point is less sure.", "Wavevectors q are in the reciprocal axes of the conventional cell. After ≡ comes the shortest equivalent one.", "The vibrations are calculated without spin–orbit coupling, which can shift them with such heavy atoms.", "We haven't tested the vibrations of any compound of Np, Pu, Am or Cm against measurement.", "The remaining notes are on the crystal's structure and ground state.", "Nearly all the compounds of Am from which the hull is built are copies of like elements' compounds, so a missing competing phase is likelier than usual.", "A partly filled 5f shell has several states in r²SCAN, and a calculation can end in one that is up to 0.1 eV per atom above the lowest, with another gap and another ranking of the magnetic orders. In our tests against measurement, r²SCAN bound trivalent americium too weakly, by about 0.8 eV for each Am atom, and tetravalent by 0.4. So it can make americium divalent where it really isn't.", "The ground state's moments on neptunium and americium are the spins alone, without the orbital moments that spin–orbit coupling brings. The real moments on neptunium and americium, and their order, may be quite different, or they may vanish.", "The ground state's two gaps alone don't show whether spin–orbit coupling has inverted the bands.", "r²SCAN can choose the wrong magnetic order, or give one to a crystal that really has none."], "caution": "Some of these results are doubtful; see the notes after them.", "structure": {"cell": {"a": 10.136, "c": 9.7}, "sites": [["Np", "3a", 0, 0, 0], ["Am", "18f", 0.0459, 0.256, 0.6505], ["O", "18f", 0.0316, 0.2247, 0.4], ["O", "18f", 0.0419, 0.1975, 0.8914]], "relaxed_in": "r²SCAN", "starting_structure": "a guess, made by putting other elements into another crystal's structure, with its cell estimated from like compounds, by learned potentials and a fit to DFT's volumes"}, "values": {"has_imaginary_modes": false, "highest_frequency_cm-1": 534, "optical_frequencies_at_gamma_cm-1": [79, 79, 85, 92, 95, 95, 98, 105, 105, 119, 119, 124, 124, 142, 142, 145, 149, 149, 230, 230, 241, 241, 247, 248, 282, 282, 282, 295, 295, 300, 303, 310, 324, 324, 329, 329, 345, 345, 354, 356, 356, 369, 398, 428, 430, 430, 435, 435, 477, 480, 480, 489, 489, 527], "frequencies_at_zone_boundary_cm-1": {"q = (1/2, 0, 1/2)": [55, 58, 59, 63, 78, 79, 81, 95, 95, 98, 98, 101, 107, 114, 130, 131, 135, 138, 146, 150, 160, 205, 236, 240, 241, 253, 269, 273, 282, 285, 290, 290, 291, 304, 306, 312, 331, 334, 338, 340, 344, 353, 362, 379, 383, 393, 403, 405, 433, 444, 453, 457, 474, 478, 486, 520, 529], "q = (0, 1/2, 1)": [58, 65, 66, 72, 78, 80, 84, 86, 92, 95, 102, 105, 105, 117, 122, 132, 135, 139, 146, 146, 160, 203, 206, 240, 249, 266, 266, 273, 277, 283, 284, 287, 296, 300, 313, 314, 328, 329, 331, 337, 343, 355, 364, 370, 381, 399, 405, 414, 422, 438, 445, 453, 480, 486, 505, 515, 534], "q = (0, 0, 3/2) ≡ (0, 1, 1/2)": [67, 67, 73, 82, 82, 85, 86, 86, 94, 94, 94, 96, 102, 102, 132, 138, 141, 141, 142, 142, 152, 204, 211, 211, 249, 249, 254, 276, 276, 280, 292, 292, 297, 306, 306, 320, 328, 328, 337, 350, 350, 352, 352, 352, 377, 396, 396, 426, 426, 437, 439, 474, 477, 477, 496, 534, 534]}, "dispersion_cm-1": {"(ζ, 0, 0)": {"ζ = 0": [0, 0, 0, 79, 79, 85, 93, 95, 95, 98, 105, 105, 119, 119, 124, 124, 142, 142, 145, 149, 149, 230, 230, 241, 241, 247, 248, 282, 282, 282, 295, 295, 300, 303, 310, 324, 324, 329, 329, 345, 345, 354, 356, 356, 369, 398, 428, 430, 430, 435, 435, 477, 479, 479, 489, 489, 527], "ζ = 3/4*": [59, 61, 66, 70, 75, 81, 84, 88, 95, 99, 102, 103, 109, 112, 122, 129, 137, 143, 144, 148, 155, 205, 219, 220, 258, 262, 270, 271, 278, 282, 284, 287, 294, 303, 309, 313, 328, 332, 337, 341, 347, 357, 360, 365, 373, 399, 406, 416, 423, 430, 446, 466, 472, 483, 509, 517, 531], "ζ = 3/2": [58, 65, 66, 72, 78, 80, 84, 86, 92, 95, 102, 105, 105, 117, 122, 132, 135, 139, 146, 146, 160, 203, 206, 240, 249, 266, 266, 273, 277, 283, 284, 287, 296, 300, 313, 314, 328, 329, 331, 337, 343, 355, 364, 370, 381, 399, 405, 414, 422, 438, 445, 453, 480, 486, 505, 515, 534]}, "(ζ, ζ, 0)": {"ζ = 0": [0, 0, 0, 79, 79, 85, 93, 95, 95, 98, 105, 105, 119, 119, 124, 124, 142, 142, 145, 149, 149, 230, 230, 241, 241, 247, 248, 282, 282, 282, 295, 295, 300, 303, 310, 324, 324, 329, 329, 345, 345, 354, 356, 356, 369, 398, 428, 430, 430, 435, 435, 477, 479, 479, 489, 489, 527], "ζ = 1/3*": [47, 49, 72, 74, 79, 82, 87, 89, 93, 97, 100, 103, 105, 109, 126, 132, 139, 140, 144, 148, 159, 211, 213, 238, 248, 260, 269, 271, 276, 283, 284, 290, 294, 303, 310, 318, 323, 331, 334, 339, 351, 352, 358, 376, 381, 398, 402, 417, 418, 435, 454, 456, 474, 487, 503, 511, 532], "ζ = 1/2": [58, 65, 66, 72, 78, 80, 84, 86, 92, 95, 102, 105, 105, 117, 122, 132, 135, 139, 146, 146, 160, 203, 206, 240, 249, 266, 266, 273, 277, 283, 284, 287, 296, 300, 313, 314, 328, 329, 331, 337, 343, 355, 364, 370, 381, 399, 405, 414, 422, 438, 445, 453, 480, 486, 505, 515, 534]}, "(0, 0, ζ)": {"ζ = 0": [0, 0, 0, 79, 79, 85, 93, 95, 95, 98, 105, 105, 119, 119, 124, 124, 142, 142, 145, 149, 149, 230, 230, 241, 241, 247, 248, 282, 282, 282, 295, 295, 300, 303, 310, 324, 324, 329, 329, 345, 345, 354, 356, 356, 369, 398, 428, 430, 430, 435, 435, 477, 479, 479, 489, 489, 527], "ζ = 3/4*": [51, 51, 71, 74, 74, 76, 84, 84, 101, 101, 102, 103, 113, 117, 117, 124, 140, 140, 149, 149, 149, 217, 217, 219, 264, 264, 271, 278, 278, 284, 285, 285, 293, 305, 309, 309, 335, 335, 336, 342, 342, 347, 367, 367, 368, 405, 405, 420, 432, 432, 436, 468, 472, 472, 519, 519, 519], "ζ = 3/2": [67, 67, 73, 82, 82, 85, 86, 86, 94, 94, 94, 96, 102, 102, 132, 138, 141, 141, 142, 142, 152, 204, 211, 211, 249, 249, 254, 276, 276, 280, 292, 292, 297, 306, 306, 320, 328, 328, 337, 350, 350, 352, 352, 352, 377, 396, 396, 426, 426, 437, 439, 474, 477, 477, 496, 534, 534]}}, "density_of_states": {"bin_width_cm-1": 40, "percent_of_modes": [1, 8, 15, 12, 0, 5, 8, 13, 11, 6, 7, 6, 4, 2]}, "mean_frequency_cm-1": 261, "mean_frequency_by_element_cm-1": {"Np": 162, "Am": 109, "O": 345}, "debye_temperature_of_the_mean_frequency_K": 500, "widest_gap_cm-1": 43, "branch_groups": [{"branches": 21, "range_cm-1": [0, 160], "kinetic_energy_percent": {"Am": 82, "Np": 12}}, {"branches": 24, "range_cm-1": [203, 386], "kinetic_energy_percent": {"O": 96}}, {"branches": 12, "range_cm-1": [393, 534], "kinetic_energy_percent": {"O": 98}}], "zero_point_energy_meV_per_atom": 48.5, "vibrational_free_energy_meV_per_atom": {"50 K": 48, "100 K": 45, "200 K": 32, "298 K": 10, "600 K": -99, "1000 K": -300}, "vibrational_entropy_J_per_K_mol_atoms": {"50 K": 2.6, "100 K": 7.8, "200 K": 17.9, "298 K": 25.9, "600 K": 41.9, "1000 K": 54.3}, "isochoric_heat_capacity_J_per_K_mol_atoms": {"50 K": 5.0, "100 K": 10.7, "200 K": 18.2, "298 K": 21.4, "600 K": 23.9, "1000 K": 24.6}, "isochoric_specific_heat_at_298_K_J_per_g_K": 0.215, "mean_on_site_force_constant_N_per_m": {"Np": 528, "Am": 208, "O": 121}, "rms_displacement_along_one_axis_at_298_K_Å": {"Np": 0.056, "Am": 0.065, "O": 0.086}, "rms_displacement_along_one_axis_at_0_K_Å": {"Np": 0.025, "Am": 0.027, "O": 0.059}, "rms_displacement_by_axis_at_298_K_Å": {"Np": {"c": 0.058, "perpendicular to c": 0.055}, "Am": {"c": 0.065, "perpendicular to c": 0.065}, "O": {"c": 0.085, "perpendicular to c": 0.086}}}, "ground_state": {"method": "r²SCAN", "program": "dft", "energy_above_hull_meV_per_atom": 0, "magnetic_order": "ferromagnetic"}, "notes_on_the_results": {"notes": ["With so small a gap the electrons are smeared by 0.15 eV, as a metal's are, which can put some of them across it.", "The band gap in r²SCAN is too small for Born charges, so the LO–TO splitting is left out near Γ, and the top of each band of modes may be too low. So may the highest frequency, and any gap between the bands may be too wide or not be real.", "The zone's boundary is listed only where a wave doubles the cell. The softest mode there has 74% of its kinetic energy on Am and 19% on Np, and moves the atoms mostly perpendicular to c.", "The forces are those of its calculated ferromagnetic order at 0 K.", "The remaining notes are on the crystal's structure and ground state.", "r²SCAN puts the filled 5f levels of neptunium and americium too high and the empty ones too low, so the real gap may be much wider than r²SCAN's, as it was by 1.5 to 2 eV in our tests of three dioxides."]}, "run_times": {"this_property": ["r²SCAN single point, 91 runs (spin-polarised): from 2.0 min (19 atoms, 160 k-points) to 20 min (38 atoms, 80 k-points) on 16 vCPUs, summing to 17 h.", "phonopy, phonon spectrum and thermal properties from given force constants (19 atoms): 2 s on 4 vCPUs (AMD EPYC).", "phonopy, phonon density of states from given force constants (19 atoms): 2 s on 4 vCPUs (AMD EPYC).", "phonopy, phonon dispersion from given force constants (19 atoms): 1 s on 4 vCPUs (AMD EPYC).", "Together these used 277 vCPU-hours."]}}